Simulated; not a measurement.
{"formula": "La3InO6", "space_group": "Cmc2_1", "property": "piezoelectric response", "method": {"name": "r²SCAN, from the Berry phases and stresses of strained cells, the Born charges and the vibrations at Γ, at 0 K", "program": "dft", "known_error": "In our tests of r²SCAN on three crystals like wurtzite, d₃₃ was 2 to 20% from the measured one, and a soft crystal's coefficients, or those whose electrons' and atoms' parts largely cancel, can be much further off."}, "notes": ["The coefficients are the independent ones of one domain, in Voigt's notation, with x along a and y in the plane of a and b. e is for a held strain, and d for a free crystal.", "The remaining notes are on the crystal's structure and ground state.", "The gap in r²SCAN is typically 20 to 30% too narrow, by our tests."], "structure": {"cell": {"a": 9.466, "b": 11.902, "c": 5.842}, "sites": [["La", "4a", 0, 0.1034, 0], ["La", "8b", 0.1958, 0.3934, 0.0432], ["In", "4a", 0, 0.314, 0.5678], ["O", "4a", 0, 0.2823, 0.2256], ["O", "4a", 0, 0.4681, 0.734], ["O", "8b", 0.1594, 0.0135, 0.2732], ["O", "8b", 0.1595, 0.2365, 0.7569]], "relaxed_in": "r²SCAN", "starting_structure": "a calculated one from the Alexandria database"}, "values": {"largest_longitudinal_e_C_per_m2": 0.37, "largest_longitudinal_d_pC_per_N": 4.1, "largest_shear_d_pC_per_N": 9.8, "size_of_hydrostatic_d_pC_per_N": 0.5, "largest_longitudinal_g_mV_m_per_N": 26.4, "largest_thickness_coupling_k2_percent": 0.5, "largest_shear_thickness_coupling_k2_percent": 2.3, "largest_clamped_film_e31f_C_per_m2": 0.45, "largest_harvesting_figure_GPa": 1.3, "e_C_per_m2": {"e15": 0.29, "e24": 0.37, "e31": -0.07, "e32": 0.08, "e33": 0.22}, "d_pC_per_N": {"d15": 7.7, "d24": 9.8, "d31": -1.1, "d32": 0.3, "d33": 1.2}, "elastic_constants_GPa": {"C11": 186, "C12": 74.8, "C13": 84.2, "C22": 188, "C23": 79.2, "C33": 233, "C44": 38.1, "C55": 37.1, "C66": 36.0}}, "ground_state": {"method": "r²SCAN", "program": "dft", "energy_above_hull_meV_per_atom": 29, "magnetic_order": "none"}, "notes_on_the_results": {"notes": ["The longitudinal e is largest in size along (x, y, z) = (0.00, 0.74, 0.67), at +0.37 C/m². Of that, −0.06 comes from the electrons with the atoms held, and +0.43 from the atoms' shifts.", "A plate's most nearly longitudinal thickness vibration has a coupling k² of up to 0.5%, with the plate's normal along (x, y, z) = (0.00, 0.76, 0.65). Along it, the static permittivity with the cell held is 17.4, and the stiffness against stretching is 180 GPa. A shear thickness vibration's k² is up to 2.3%, with the normal along b. Its motion is along (x, y, z) = (0.00, 0.00, 1.00), with an e of 0.37 C/m² in size and a stiffness at zero field of 38.1 GPa. The static permittivity along that normal is 17.5.", "In a film that its substrate holds in the plane, the transverse coefficient e₃₁,f, which is the charge on its faces for a stretch in the plane, is up to 0.45 C/m² in size, with the film's normal along (x, y, z) = (0.00, 0.88, 0.47). With that normal, e₃₁,f is −0.45 C/m² for a stretch along (x, y, z) = (0.00, −0.47, 0.88), against −0.19 for one across that. Of the −0.45, +0.25 comes from the electrons with the atoms held, and −0.70 from the atoms' shifts. The harvesting figure e₃₁,f²/ε is up to 1.3 GPa, with the normal along (x, y, z) = (0.00, 0.88, 0.47), where the film's relative permittivity is 17.6.", "In size, the largest longitudinal d is 4.1 pC/N, along (x, y, z) = (0.00, 0.79, 0.62). The largest voltage coefficient g of a plate with electrodes on its faces, which is d over the free crystal's permittivity, both along its normal, is 26.4 mV m/N, along (x, y, z) = (0.00, 0.79, 0.62). The largest shear coefficient of any cut is 9.8 pC/N in size, with the field along b, and the shear in a plane that contains the field. The hydrostatic coefficient, which is the polarisation that an equal pressure on all sides gives, is 0.5 pC/N in size. For a field along the polar axis, in whichever sense gives the larger result, the least of the three principal strain coefficients is −1.1 pC/N."]}, "run_times": {"this_property": ["r²SCAN DFPT Γ-point phonons, permittivity and Born charges with their ground state (20 atoms, 32 k-points, further k-points of its own for the field's response): 1.7 min on 16 vCPUs (AMD EPYC).", "r²SCAN single point with Berry-phase polarisation, 7 runs (20 atoms, 80 k-points): 68 to 98 s each on 4 vCPUs (AMD EPYC), summing to 9.1 min.", "Together these used 63 vCPU-minutes."]}}